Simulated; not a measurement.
{"formula": "Ba4CaTe5", "space_group": "R-3m", "property": "infrared spectrum", "method": {"name": "r²SCAN+rVV10, from the harmonic vibrations at Γ and the Born charges, with the response to a field in r²SCAN", "program": "dft", "known_error": "In our tests of r²SCAN on 200 measured infrared and Raman lines of 41 crystals, half of the frequencies were within 1.6% and nine in ten within 7%, soft ones worst, but no intensity was compared with a measurement."}, "notes": ["By symmetry, the optical modes are 4A1g + 4Eg, seen in Raman spectra alone; and 5A2u + 5Eu, seen in infrared spectra alone.", "Only a few kinds of bond are examined in naming a mode's motion, so it may also stretch others.", "The lines are at their harmonic, transverse frequencies. Stability away from Γ wasn't calculated. Intensities are areas, averaged over directions and for a mole of the formula as it's written. A relative one has the largest as 100, and is null where symmetry forbids the line. Brackets give the direction of the field that is absorbed. Only the main shares of the kinetic energy are given.", "The values leave out spin–orbit coupling.", "The remaining notes are on the crystal's structure and ground state.", "The gap in r²SCAN+rVV10 is typically 20 to 30% too narrow, by our tests.", "With spin–orbit coupling a gap in r²SCAN+rVV10 is usually too narrow, so it needn't be nearer the real one than the gap without."], "caution": "Some of these results are doubtful; see the notes after them.", "structure": {"cell": {"a": 4.863, "c": 59.753}, "sites": [["Ba", "6c", 0, 0, 0.2012], ["Ba", "6c", 0, 0, 0.3963], ["Ca", "3a", 0, 0, 0], ["Te", "3b", 0, 0, 0.5], ["Te", "6c", 0, 0, 0.0975], ["Te", "6c", 0, 0, 0.3051]], "relaxed_in": "r²SCAN+rVV10", "starting_structure": "a calculated one from the Alexandria database"}, "values": {"infrared_active_lines": 10, "strongest_line_cm-1": 100, "its_intensity_km_per_mol": 581, "total_intensity_km_per_mol": 1684, "highest_polar_longitudinal_frequency_cm-1": 194, "lines": [{"frequency_cm-1": 37, "symmetry": "Eg", "relative_intensity": null, "raman_active": true, "kinetic_energy": "Ba 55%, Te 45%"}, {"frequency_cm-1": 40, "symmetry": "Eu (⊥ c)", "relative_intensity": 0, "raman_active": false, "kinetic_energy": "Te 54%, Ba 40%"}, {"frequency_cm-1": 51, "symmetry": "A1g", "relative_intensity": null, "raman_active": true, "kinetic_energy": "Te 51%, Ba 49%"}, {"frequency_cm-1": 54, "symmetry": "A2u (∥ c)", "relative_intensity": 0, "raman_active": false, "kinetic_energy": "Te 62%, Ba 32%"}, {"frequency_cm-1": 66, "symmetry": "Eg", "relative_intensity": null, "raman_active": true, "kinetic_energy": "Ba 70%, Te 30%"}, {"frequency_cm-1": 73, "symmetry": "Eu (⊥ c)", "relative_intensity": 1, "raman_active": false, "kinetic_energy": "Te 65%, Ba 28%"}, {"frequency_cm-1": 89, "symmetry": "Eg", "relative_intensity": null, "raman_active": true, "kinetic_energy": "Te 70%, Ba 30%"}, {"frequency_cm-1": 91, "symmetry": "Eu (⊥ c)", "relative_intensity": 7, "raman_active": false, "kinetic_energy": "Te 58%, Ba 40%", "motion": "stretches Ba–Te"}, {"frequency_cm-1": 93, "symmetry": "A1g", "relative_intensity": null, "raman_active": true, "kinetic_energy": "Te 72%, Ba 28%"}, {"frequency_cm-1": 95, "symmetry": "A2u (∥ c)", "relative_intensity": 14, "raman_active": false, "kinetic_energy": "Te 75%, Ba 24%"}, {"frequency_cm-1": 98, "symmetry": "Eg", "relative_intensity": null, "raman_active": true, "kinetic_energy": "Te 55%, Ba 45%", "motion": "stretches Ba–Te"}, {"frequency_cm-1": 100, "symmetry": "Eu (⊥ c)", "relative_intensity": 100, "raman_active": false, "kinetic_energy": "Te 52%, Ba 47%", "motion": "stretches Ba–Te"}, {"frequency_cm-1": 106, "symmetry": "A2u (∥ c)", "relative_intensity": 67, "raman_active": false, "kinetic_energy": "Te 61%, Ba 35%", "motion": "stretches Ba–Te"}, {"frequency_cm-1": 126, "symmetry": "A1g", "relative_intensity": null, "raman_active": true, "kinetic_energy": "Ba 72%, Te 28%", "motion": "stretches Ba–Te"}, {"frequency_cm-1": 134, "symmetry": "Eu (⊥ c)", "relative_intensity": 89, "raman_active": false, "kinetic_energy": "Ca 81%, Te 19%", "motion": "stretches Ca–Te"}, {"frequency_cm-1": 134, "symmetry": "A2u (∥ c)", "relative_intensity": 2, "raman_active": false, "kinetic_energy": "Ba 60%, Te 38%", "motion": "stretches Ba–Te"}, {"frequency_cm-1": 141, "symmetry": "A1g", "relative_intensity": null, "raman_active": true, "kinetic_energy": "Ba 51%, Te 49%", "motion": "stretches Ba–Te"}, {"frequency_cm-1": 188, "symmetry": "A2u (∥ c)", "relative_intensity": 10, "raman_active": false, "kinetic_energy": "Ca 85%", "motion": "stretches Ca–Te"}]}, "ground_state": {"method": "r²SCAN+rVV10", "program": "dft", "energy_above_hull_meV_per_atom": 18, "magnetic_order": "none"}, "notes_on_the_results": {"notes": ["The second strongest line, at 134 cm⁻¹, is 89% as strong as the strongest, so a small error could make them change places.", "The Born charges, as means over directions and each element's atoms, are 2.54 for Ba, 2.37 for Ca and −2.50 for Te."]}, "run_times": {"this_property": ["r²SCAN+rVV10 finite-difference Γ-point phonons with their ground state (10 atoms, 49 k-points): 64 s on 16 vCPUs (Intel Xeon).", "r²SCAN DFPT permittivity and Born charges with their ground state (10 atoms, 49 k-points, further k-points of its own for the field's response): 45 s on 16 vCPUs (AMD EPYC).", "Together these used 29 vCPU-minutes."]}}